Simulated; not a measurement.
{"formula": "AgZn2InS4", "space_group": "I-42m", "property": "Seebeck coefficient against doping and temperature", "of": {"carriers": "electrons"}, "method": {"name": "Boltzmann equation at a constant relaxation time, on r²SCAN's bands with spin–orbit coupling", "program": "The DFT code and BoltzTraP2 26.3.1"}, "notes": ["BoltzTraP2 interpolated the bands from 153 k-points that symmetry leaves distinct, and misses further points near the edges by about 1 meV.", "Each mass is that of one parabolic band with as many electrons and the same conductivity or Seebeck coefficient.", "The values without an axis are for grains of all orientations side by side.", "While one sign of carrier conducts, the coefficient depends on how the relaxation time changes with energy, and not on its length. The second set of values has scattering in proportion to the density of states, which in doped crystals missed measurements by more, nearly always falling short, and sometimes had the wrong sign.", "The highest power factor is sought among the dopings of 10¹⁷ to 10²¹ per cm³ that give the coefficient the carriers' own sign, and leave the Fermi level within 0.5 eV of the gap.", "Doping only moves the Fermi level in the static crystal's bands, which is crude at 10²¹ per cm³. Phonon drag and polarons are left out, and whether the crystal can be so doped or so heated isn't calculated.", "The remaining notes are on the crystal's structure and ground state.", "r²SCAN puts Cu's and Ag's filled d levels too high, so such a compound's gap is typically 0.6 to 1.1 eV too narrow, and can close."], "caution": "Some of these results are doubtful; see the notes after them.", "structure": {"cell": {"a": 5.588, "c": 11.236}, "sites": [["Ag", "2a", 0, 0, 0], ["Zn", "4d", 0, 0.5, 0.25], ["In", "2b", 0, 0, 0.5], ["S", "8i", 0.2455, 0.2455, 0.3637]], "relaxed_in": "r²SCAN", "starting_structure": "a calculated one, made by putting other elements into a structure from the Materials Project or the Crystallography Open Database and relaxing it with the learned potential PET-OMat"}, "values": {"net_doping_per_cm3": [1e+18, 1e+19, 1e+20, 1e+21], "seebeck_coefficient_microvolt_per_K": {"300 K": [-272, -106, -29, null], "600 K": [-363, -178, -57, null], "900 K": [-420, -229, -85, null]}, "seebeck_coefficient_with_scattering_by_density_of_states_microvolt_per_K": {"300 K": [-221, -68, -9, null], "600 K": [-307, -127, -20, null], "900 K": [-359, -171, -34, null]}, "seebeck_coefficient_by_axis_microvolt_per_K": {"a": {"300 K": [-272, -106, -29, null], "600 K": [-363, -178, -57, null], "900 K": [-419, -229, -84, null]}, "c": {"300 K": [-272, -106, -29, null], "600 K": [-364, -179, -58, null], "900 K": [-421, -230, -86, null]}}, "conductivity_over_relaxation_time_1e18_per_ohm_m_s": {"300 K": [0.15, 1.4, 11, null], "600 K": [0.14, 1.3, 10, null], "900 K": [0.13, 1.3, 10, null]}, "conductivity_over_relaxation_time_by_axis_1e18_per_ohm_m_s": {"a": {"300 K": [0.15, 1.4, 11, null], "600 K": [0.14, 1.4, 10, null], "900 K": [0.13, 1.3, 10, null]}, "c": {"300 K": [0.15, 1.4, 11, null], "600 K": [0.14, 1.3, 10, null], "900 K": [0.13, 1.2, 10, null]}}, "undoped_seebeck_coefficient_microvolt_per_K": {"900 K": -579}, "undoped_seebeck_coefficient_with_scattering_by_density_of_states_microvolt_per_K": {"900 K": -816}, "undoped_seebeck_coefficient_by_axis_microvolt_per_K": {"a": {"900 K": -567}, "c": {"900 K": -605}}, "undoped_conductivity_over_relaxation_time_1e18_per_ohm_m_s": {"900 K": 0.00069}, "undoped_conductivity_over_relaxation_time_by_axis_1e18_per_ohm_m_s": {"a": {"900 K": 0.0007}, "c": {"900 K": 0.00067}}, "undoped_carriers_of_each_sign_per_cm3": {"900 K": 4600000000000000.0}, "fermi_level_above_the_conduction_band_bottom_eV": {"300 K": [-0.01, 0.09, 0.36, null], "600 K": [-0.09, 0.06, 0.35, null], "900 K": [-0.18, 0.01, 0.34, null]}, "conductivity_mass_in_electron_masses": {"300 K": [0.19, 0.2, 0.26, null], "600 K": [0.2, 0.21, 0.27, null], "900 K": [0.22, 0.22, 0.28, null]}, "seebeck_mass_in_electron_masses": {"300 K": [0.17, 0.18, 0.21, null], "600 K": [0.18, 0.18, 0.21, null], "900 K": [0.19, 0.19, 0.21, null]}, "highest_power_factor_over_relaxation_time_1e10_W_per_m_K2_s": {"300 K": 1.7, "600 K": 4.5, "900 K": 8.1}, "doping_at_that_power_factor_per_cm3": {"300 K": 6e+18, "600 K": 2e+19, "900 K": 4e+19}, "seebeck_coefficient_at_that_power_factor_microvolt_per_K": {"300 K": -136, "600 K": -134, "900 K": -137}, "gap_of_these_bands_eV": 1.51}, "ground_state": {"method": "r²SCAN", "program": "dft", "energy_above_hull_meV_per_atom": 18, "magnetic_order": "none"}, "notes_on_the_results": {"notes": ["The bands have a gap of 1.51 eV, against a gap of 1.52 eV without spin–orbit coupling.", "Within 0.3 eV of their bottom, the conduction bands have minima at Γ (one valley).", "The undoped values hang on the gap, and the coefficient above all on the assumption that electrons and holes have the same relaxation time. At 900 K they hold only for a perfect crystal, since a real one's defects can outnumber so few carriers. At 900 K the coefficient can be tens of μV/K off, since the sums count no state over 18 kT from the Fermi level. At 300 and 600 K the gap is too wide for the sums to give them.", "A null Seebeck coefficient at one doping is where the Fermi level would lie over 0.5 eV beyond the gap, which wasn't calculated."], "on_the_method": {"known_error": "In our only tests with gaps over 1 eV in r²SCAN, on three oxides and TiCoSb, whose gaps reach 2.2 eV, it fell short of all 14 measured coefficients, typically by a third."}}, "run_times": {"this_property": ["r²SCAN+SOC single point with band energies, 3 runs (8 atoms, 75 k-points): from 13 s (bands at 30 k-points) to 24 s (bands at 93 k-points) on 16 vCPUs (AMD EPYC), summing to 54 s.", "r²SCAN+SOC single point with band energies (8 atoms, 75 k-points, bands at 3 k-points): 18 s on 4 vCPUs (AMD EPYC).", "BoltzTraP2, band interpolation and Boltzmann transport (8 atoms, 10 bands, 153 irreducible k-points): 17 s on 4 vCPUs (AMD EPYC).", "BoltzTraP2, band interpolation and search for valleys (8 atoms, 10 bands, 153 irreducible k-points): 16 s on 4 vCPUs (AMD EPYC).", "Together these used 18 vCPU-minutes."]}}